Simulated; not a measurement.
{"formula": "HfAs2O7", "space_group": "P2_1/c", "property": "point defect", "of": {"defect": "Al on Hf's site"}, "method": {"name": "DD-RSH-CAM supercell at one k-point, with the atoms held where r²SCAN left them after a search in PBEsol, and corrected for its size", "program": "VASP 6.6.1, with our DFT code for the band gap and the permittivities, and pydefect 0.10.1 for the correction", "known_error": "Four deep acceptors' levels were 0.4 to 1.2 eV deeper than measured."}, "notes": ["Charges from +1 to −1 were calculated, in a supercell of 80 atoms whose images lie 10.2 Å apart. There, at one mean-value k-point, away from Γ, VASP relaxed ten defect structures with PBEsol, and then, with r²SCAN, the best at each charge that the defect held. A relaxation stops, often at its first step in the second functional, once it is predicted to gain under 4 meV more in the first or 8 meV in the second, and that gain is counted. One that runs out of steps may have up to 50 meV left. The size correction (after Kumagai and Oba) uses a static permittivity of 8.0 to 8.5 by axis.", "VASP then ran DD-RSH-CAM on four of the defect's structures and on the perfect cell, with the atoms held. Those are the states that were stable in r²SCAN or might become so, and the hybrid hasn't tested any other charge. The valence-band top is the perfect cell's highest level, moved by r²SCAN's step from its k-point to the true top, and the gap of 8.9 eV is DD-RSH-CAM's by our DFT code. These values leave out spin–orbit coupling, which hardly changes the ground state's gap. DD-RSH-CAM's share of exact exchange falls from 100% at short range to 34% at long range, which is the inverse of the crystal's electronic permittivity, and is half way between at 0.4 Å. Where a band edge is made of d levels whose shell isn't full, DD-RSH-CAM's gap can be far too wide: by 1 to 3 eV in the monoxides from MnO to NiO (Liu et al., 2020, J. Phys.: Condens. Matter 32, 015502). In our tests it is 0.7 eV too wide in TiO₂, whose shell is empty, and in LiCoO₂, whose cobalt has no moment, it is 6.5 eV where HSE06 gives 4.2.", "This Al has no valence electron left to give once the defect's charge is −1, so at +1 the further holes are on the host's atoms. Only the nearest neighbours are listed, so longer bonds may be left out.", "The remaining notes are on the crystal's structure and ground state.", "The gap in r²SCAN is typically 20 to 30% too narrow, by our tests."], "caution": "Some of these results are doubtful; see the notes after them.", "structure": {"cell": {"a": 5.423, "b": 13.27, "c": 10.186, "beta": 121.48}, "sites": [["Hf", "4e", 0.1314, 0.1531, 0.345], ["As", "4e", 0.2828, 0.6865, 0.5653], ["As", "4e", 0.3901, 0.0204, 0.69], ["O", "4e", 0.0191, 0.6768, 0.3828], ["O", "4e", 0.1395, 0.5282, 0.2186], ["O", "4e", 0.1822, 0.7457, 0.1666], ["O", "4e", 0.2676, 0.1197, 0.5729], ["O", "4e", 0.3294, 0.5623, 0.6314], ["O", "4e", 0.4036, 0.2233, 0.9112], ["O", "4e", 0.4621, 0.0665, 0.3649]], "relaxed_in": "r²SCAN", "starting_structure": "a guess, made by putting other elements into another crystal's structure, and relaxing or resizing it with learned potentials"}, "values": {"host_band_gap_eV": 8.87, "stable_charges": [1, 0, -1], "further_charges_may_be_stable": true, "transition_levels": [{"charges": "+1/0", "above_valence_band_eV": 1.75, "below_conduction_band_eV": 7.13}, {"charges": "0/-1", "above_valence_band_eV": 2.81, "below_conduction_band_eV": 6.06}]}, "ground_state": {"method": "r²SCAN", "program": "our DFT code", "energy_above_hull_meV_per_atom": 0, "magnetic_order": "none"}, "notes_on_the_results": {"notes": ["As the Fermi level rises through the gap, the defect's charge goes from +1 to 0, then −1. (+1/0) lies 1.75 eV above the valence-band top and 7.13 eV below the conduction-band bottom. (0/−1) lies 2.81 eV above the valence-band top and 6.06 eV below the conduction-band bottom.", "Counting from the valence-band top, the study from r²SCAN's energies, in HSE06's gap of 6.2 eV, has (0/−1) at 1.86 eV. That puts (0/−1) 4.39 eV below HSE06's conduction-band bottom. That study's energy at a charge of 0 isn't plain r²SCAN's, whose self-interaction tends to spread a carrier. The trapped hole's energy is taken from its orbital, as calculated in the same structure without that carrier.", "At a charge of −1, it has 6 O at 1.88 to 1.93 Å, where Hf had 6 O at 2.04 to 2.08 Å. At a charge of 0, with one unpaired electron and 90% of the atoms' spin on two O, it has 6 O at 1.82 to 2.00 Å, where Hf had 6 O at 2.04 to 2.08 Å. At a charge of +1, it has 5 O at 1.77 to 2.13 Å, where Hf had 6 O at 2.04 to 2.08 Å (of which 1 O is now 2.86 Å away), and lies 0.5 Å off the site, and one O atom has moved 1.3 Å off its site, and two O have formed a bond of 1.50 Å.", "At a charge of +1, DD-RSH-CAM leaves a force of 2.3 eV/Å, net of any in the perfect cell, on an atom, so that state might gain up to some tenths of an eV by relaxing. With self-interaction taken out, the study in r²SCAN traps a hole 1.86 eV from the valence-band top, at a charge of 0. Methods can differ by half an eV or more on such a carrier, even on one structure.", "No starting structure put a second hole into the first one's distortion, so a state with two may lie lower than any here, which would deepen its level or add one.", "In the study in r²SCAN, the last hole at a charge of +1 is bound hardly more deeply, if at all, than one that traps itself in the perfect crystal, which gains 0.97 eV with its self-interaction avoided. So it may belong or pass to the host, and that charge may not be stable."]}, "run_times": {"this_property": ["Our DFT code, r²SCAN DFPT permittivity and Born charges with their ground state (40 atoms, 24 k-points, further k-points of its own for the field's response): 27 s on 16 vCPUs (AMD EPYC).", "Our DFT code, RPA@r²SCAN dielectric matrix at one q-point with its ground state (40 atoms, 2 k-points, 2,608 empty bands, 100 eV screening cutoff): 93 s on 16 vCPUs (AMD EPYC).", "Our DFT code, DD-RSH-CAM single point (40 atoms, 12 k-points): 3.4 min on 32 vCPUs (Intel Xeon).", "Our DFT code, r²SCAN single point (40 atoms, 24 k-points): 13 s on 16 vCPUs (AMD EPYC).", "Our DFT code, HSE06 single point (40 atoms, 12 k-points): 2.5 min on 32 vCPUs (AMD EPYC).", "Our DFT code, r²SCAN single point with band energies (40 atoms, 40 k-points, bands at 4 k-points): 18 s on 16 vCPUs (AMD EPYC).", "Our DFT code, r²SCAN DFPT Γ-point phonons, permittivity and Born charges with their ground state (40 atoms, 24 k-points, further k-points of its own for the field's response): 3.9 min on 16 vCPUs (AMD EPYC).", "pydefect, finite-size charge corrections, 20 runs: 2 to 4 s each on 4 vCPUs, summing to 51 s.", "Its runs, timed or not, include those on the perfect crystal, and the semilocal search for the defect's structures."]}}